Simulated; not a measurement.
{"material": "amorphous Ge₂₀Sb₁₂Se₆₈", "nominal_atomic_percent": {"Ge": 20.0, "Sb": 12.0, "Se": 68.0}, "how_its_cells_were_made": "A learned potential (a NEP) cooled 6 melts of about 100 atoms (starting temperature 1200 K) at 0.7 K/ps, under 0.3 GPa, and another, PET-MAD, annealed them. VASP, in r²SCAN+rVV10 without spin, then relaxed each glass's atoms and volume at 0 K. The melts were cooled under a load, which was chosen to bring six trial glasses near their measured densities. So fast a quench leaves more disorder than a real glass has, and the composition may really crystallise or unmix.", "cell": "Number 1 of 6. One cell's values scatter about the glass's.", "atoms_in_the_cell": {"Ge": 20, "Sb": 12, "Se": 68}, "structure": {"method": "A learned potential's quench, last relaxed in r²SCAN+rVV10 by our DFT code.", "cubic_cell_side_angstrom": 14.59, "positions_angstrom": {"Ge": [[2.31, 5.0, 4.41], [7.67, 8.94, 14.23], [8.39, 1.75, 2.22], [14.33, 14.58, 11.92], [11.76, 2.89, 11.16], [10.25, 13.35, 2.9], [8.16, 11.49, 11.76], [4.11, 2.05, 11.07], [12.68, 5.11, 14.36], [0.73, 7.4, 13.6], [6.12, 5.84, 9.92], [10.6, 4.42, 1.88], [3.6, 10.72, 4.65], [0.93, 11.21, 11.2], [8.56, 13.18, 9.01], [8.12, 4.13, 4.81], [10.97, 10.12, 9.56], [2.37, 10.76, 13.92], [11.61, 8.7, 6.27], [14.44, 6.6, 5.37]], "Sb": [[13.64, 14.51, 4.64], [3.03, 4.52, 0.63], [10.16, 0.5, 6.25], [6.65, 11.42, 6.39], [3.88, 1.85, 2.96], [2.21, 13.81, 6.41], [8.4, 2.32, 10.22], [14.01, 7.33, 10.54], [3.94, 8.92, 7.52], [8.96, 7.4, 3.68], [6.84, 5.89, 13.42], [9.25, 5.99, 8.27]], "Se": [[12.39, 14.44, 13.33], [10.66, 12.73, 5.14], [9.94, 1.82, 12.26], [12.54, 1.52, 6.32], [6.23, 2.38, 12.05], [7.49, 0.03, 0.87], [13.28, 8.32, 12.83], [7.83, 9.7, 3.11], [5.06, 8.86, 5.13], [14.39, 8.56, 3.99], [1.71, 0.09, 13.29], [14.55, 4.53, 4.21], [7.9, 13.04, 2.55], [12.09, 9.0, 3.97], [5.21, 3.23, 1.22], [1.68, 2.71, 1.91], [11.94, 10.71, 7.49], [2.11, 11.19, 2.86], [10.2, 11.07, 12.86], [10.89, 3.37, 9.03], [0.45, 9.57, 9.56], [0.15, 5.83, 0.7], [3.42, 12.04, 1.08], [3.93, 3.44, 5.07], [3.15, 3.89, 9.9], [14.59, 13.07, 10.08], [13.26, 13.97, 0.88], [1.59, 6.34, 11.72], [0.16, 11.48, 13.45], [9.27, 8.23, 6.2], [8.03, 3.84, 7.13], [7.15, 13.87, 7.26], [3.91, 0.08, 9.77], [3.1, 6.31, 2.62], [10.47, 4.4, 4.29], [4.96, 4.33, 8.49], [11.09, 6.5, 0.92], [7.52, 13.67, 11.12], [10.97, 7.91, 10.1], [12.8, 6.81, 7.08], [12.16, 5.1, 12.04], [4.96, 6.64, 11.79], [10.67, 14.12, 8.67], [14.41, 12.7, 6.28], [8.54, 10.71, 9.39], [6.44, 10.69, 13.11], [6.83, 5.98, 4.14], [2.27, 0.99, 8.29], [8.71, 7.56, 12.65], [11.73, 11.72, 11.18], [2.03, 6.44, 6.32], [7.06, 7.52, 8.57], [2.36, 8.6, 0.26], [5.08, 12.56, 4.63], [6.14, 7.55, 0.75], [13.81, 1.83, 10.53], [7.19, 2.0, 4.25], [12.28, 3.06, 0.9], [8.29, 4.94, 10.62], [3.27, 11.12, 11.75], [2.05, 10.36, 6.42], [10.6, 1.1, 2.86], [8.5, 3.79, 1.05], [1.3, 1.2, 5.0], [5.09, 11.09, 8.41], [2.42, 2.26, 12.81], [9.22, 9.84, 1.23], [11.92, 12.2, 1.57]]}}, "density": {"method": "The volume that VASP's r²SCAN+rVV10 gave after the learned potential's quench.", "known_error": "It was about 4% under the measured density in 32 chalcogenide glasses and films.", "g_per_cm3": 4.43}, "thermal_conductivity": {"method": "Calculated by the harmonic theory of Allen and Feldman, in r²SCAN+rVV10 without spin, by our plane-wave PAW DFT code. That relaxed the cell's atoms again at its volume, to 0.003 eV/Å, and found its force constants by perturbation theory, at 300 eV and Γ. They were interpolated to 4×4×4 wavevectors, with the long-ranged forces of the Born charges. A mode's diffusivity sums its couplings to the others by the heat flux, and we gave that sum's delta function a Gaussian's standard deviation of 0.38 meV, which is four spacings of the lower half of the modes. The modes have Bose–Einstein statistics, and the structure is frozen at every temperature. Anharmonicity, the long free paths of sound waves, any electrons' heat and a film's interfaces are left out.", "known_error": "It usually reads low, and it failed its check on changes. For about 35 chalcogenide glasses and films at room temperature, it gave a median of about 0.75 of the measured value, and 0.6 to 1.15 for eight in ten. Most bulk selenides read about 0.7, as did Ge₂Sb₂Te₅, the best-measured film, while one laboratory's films and two Te-rich glasses mostly read high. It followed the changes among bulk Ge–Ga–Se glasses, but among like tellurides it did worse than assuming none. Other temperatures are unchecked, and many such glasses soften or crystallise below 600 K.", "at_300_k_w_per_m_k": 0.13, "along_x_y_and_z_at_300_k_w_per_m_k": [0.125, 0.131, 0.135], "by_temperature_w_per_m_k": {"100 K": 0.117, "150 K": 0.125, "200 K": 0.128, "250 K": 0.129, "300 K": 0.13, "400 K": 0.131, "500 K": 0.132, "600 K": 0.132}, "notes_on_the_results": {"cautions": ["It had an imaginary mode of 3.5 cm⁻¹ at Γ, and was pushed along that and relaxed again.", "It had an imaginary mode of 2.7 cm⁻¹ at Γ, and was pushed along that and relaxed again."]}}, "dielectric_response": {"method": "Perturbation theory in r²SCAN+rVV10 by our DFT code, on one shifted k-point, with the ions' part from the harmonic modes at Γ. One soft mode can dominate that part in a cell.", "known_error": "These weren't checked against measurements, and defect levels in a quenched cell's gap can inflate them. In 99 chalcogenide cells the electronic constant was a median 6% above that of a method in VASP, and the static one 9%.", "electronic_dielectric_constant": 7.03, "static_dielectric_constant": 11.0, "mean_born_charges_e": {"Ge": 2.38, "Sb": 2.74, "Se": -1.18}}, "run_times": ["r²SCAN+rVV10 relaxation, perturbation theory with a field and Allen–Feldman sums in our DFT code (100 atoms): 3,637 s on 16 vCPUs (AMD EPYC)."]}